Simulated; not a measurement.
{"material": "amorphous SiO₂/largely crystalline HfO₂ with an oxide layer of Ho, at 3.6×10¹⁴ cations/cm²", "family": "thinner and thicker dipole layers between amorphous silica and largely crystalline hafnia", "design": {"dopant": "Ho", "codopant": null, "share": 50, "cations": 4}, "added_cations_1e14_per_cm2": {"Ho": 3.63}, "method": "Learned potentials made this structure. NEP89 quenched the two films, and PET-MAD relaxed them, and then, with every mass set to 25 u, melted the middle of the stack at 5000 K, held it at 3200 K for 4.5 ps, cooled it to 1400 K in 9 ps and then to 100 K, and relaxed it. r²SCAN in our DFT code at 500 eV (PAW, Γ point, dipole correction) then relaxed it for up to 12 steps, towards 0.12 eV/Å. Atoms tagged 0 stayed where the potentials put them, and those tagged 2 moved as one body. The undoped stacks' and crystalline oxides' values were calculated beforehand in our DFT code, with the same PAW files. A threshold shift is the vacuum step of a blank, which is the same stack with a layer of HfO₂, less this stack's. The learned potential is poor for open 4f shells, so it melted Y in place of Ho, and only the DFT relaxation tells the two apart. There Ho is trivalent, with its 4f electrons held in the core, so their levels are left out of the gap. The blank's layer has as many cations as this one. What HSE06 adds to the blank is taken from a blank with eight. No cell was tested for whether bonds still join the silica to the hafnia.", "check_against_measurements": "At this dose the method failed its check. With La, Al and Y, mean shifts from the blank were 0.165 V off, where predicting no shift gives 0.166, though the three came out in the measured order. From the stack with no layer, which wasn't the check's zero, they were 0.05 V off. The measured values were interpolated or scaled from other doses, and the other elements and quantities are unchecked at this one. No measured shift was compared for Ho.", "limits": "There is no silicon channel, gate metal or fixed charge, and the layer was put at the interface by hand. The potentials have no explicit long-range electrostatics. PET-MAD's energies favour large dipoles more than r²SCAN's do, so it probably exaggerates differences between layers. The slab's free faces can set its gap. The melt's height is fixed by an assumed volume for each oxide, which the added thickness mostly repeats.", "note": "This is one small glass. Its step scatters from glass to glass by 0.6 to 1.2 V, depending on the layer, so only the mean of many is a prediction. A state's shares are as our DFT code divides it among the atoms, and another division would give other shares.", "caution": "Some of these results are doubtful; see the notes after them.", "zero_of_the_shifts": "The blank only adds HfO₂ to HfO₂, which should shift nothing, yet its vacuum step lies 0.21 ± 0.05 V from that of the stack with no layer, for an unknown cause. So the zero of these shifts is unsure by about that much, and those from the blank were mostly more negative than the measured ones. This layer's mean shift is negative from the blank and positive from the stack with no layer, so the calculation doesn't show which way it moves a threshold.", "threshold_shift_of_all_cells_V": {"mean": -0.063, "standard_error": 0.062, "cells": 128, "mean_from_the_stack_with_no_layer": 0.15}, "r2SCAN": {"vacuum_step_hafnia_less_silica_eV": -0.889, "slab_gap_eV": 4.101, "highest_filled_state_shares": {"Si": 0.0, "O": 0.95, "Hf": 0.04, "Ho": 0.01}, "lowest_empty_state_shares": {"Si": 0.06, "O": 0.52, "Hf": 0.3, "Ho": 0.12}, "threshold_shift_V": -0.445, "largest_force_left_eV_per_angstrom": 0.108, "dopants": {"Ho": {"effective_coordination_number": 5.4, "oxygen_bond_angstrom": 2.284, "share_of_its_oxygens_on_Si": 0.5, "share_of_its_oxygens_on_Hf": 0.65}}, "Si_O_Si_bridges": 40, "oxygens_on_one_Si": 16, "O_O_bonds": 0}, "structure_from_the_learned_potentials": {"cell_angstrom": [10.5, 10.5, 28.0], "elements": "Si O O Si Si O O O O Si O O O Si O Si O Si O O O O Si O Si Si Si Si O O Si O O O Si Si Si Si O O O O Si O O O Si O O O O O O O O Si O O O O O O O O O Si O Si O Si O Si O O O Hf O O Hf O Hf Hf Hf O O Hf Hf O Hf O O O Hf O Hf O O O O O Hf Hf O O Hf O Hf O O O O O O Hf Hf O O Hf O O O O O Hf O Hf O O O Hf O Hf O O O Hf Hf O O Hf O O O O Ho Ho O O Ho O O Ho O O", "tags": "0111101011101010110111000111001100110100100001010011111111011110001000012122112121212112222112111121222122111121111221221211222222122112121121211111111111", "positions_angstrom": [[6.169, 8.598, 8.52], [1.189, 10.342, 11.6], [9.616, 3.239, 9.636], [10.099, 0.282, 11.69], [7.892, 4.422, 13.318], [3.147, 6.063, 6.76], [1.86, 7.488, 11.24], [7.966, 6.501, 6.017], [5.436, 8.425, 10.031], [7.949, 9.322, 13.379], [6.232, 4.256, 13.339], [3.481, 0.656, 8.18], [3.697, 3.616, 14.684], [1.668, 5.991, 7.451], [6.506, 8.788, 12.598], [1.436, 3.488, 6.151], [2.27, 0.275, 13.935], [2.637, 0.242, 12.352], [7.749, 8.847, 8.711], [10.476, 5.585, 18.586], [5.026, 1.303, 10.175], [9.015, 8.393, 14.252], [9.06, 3.06, 6.497], [9.16, 4.525, 7.141], [2.323, 1.757, 8.368], [9.717, 4.249, 10.888], [5.327, 3.594, 14.686], [0.8, 6.969, 10.159], [2.502, 4.258, 5.138], [5.231, 5.897, 5.36], [8.604, 7.664, 9.519], [8.191, 4.409, 11.648], [0.892, 1.212, 8.889], [1.892, 6.64, 8.93], [5.144, 8.703, 11.631], [10.319, 2.853, 13.424], [6.396, 6.218, 6.504], [2.8, 7.08, 12.483], [6.425, 4.864, 7.441], [9.197, 1.808, 7.53], [7.427, 10.39, 14.463], [5.918, 7.503, 7.36], [6.14, 3.351, 6.864], [2.119, 2.193, 6.815], [5.834, 2.175, 7.934], [2.92, 2.801, 9.459], [3.899, 4.96, 5.788], [3.934, 9.756, 11.933], [10.445, 3.09, 5.557], [4.702, 3.563, 6.115], [2.444, 8.07, 13.687], [3.123, 1.743, 11.88], [10.466, 5.61, 10.498], [0.131, 3.647, 12.059], [2.588, 5.523, 12.784], [3.979, 2.485, 10.687], [4.773, 3.849, 10.956], [9.422, 0.789, 10.283], [7.493, 2.953, 5.982], [4.118, 1.554, 16.873], [7.576, 6.802, 10.412], [10.096, 8.104, 10.121], [10.142, 1.309, 12.981], [9.209, 6.753, 8.348], [0.376, 6.528, 6.53], [5.028, 0.92, 8.599], [8.936, 9.751, 12.161], [9.854, 1.72, 9.013], [5.696, 10.062, 8.099], [9.309, 6.097, 6.9], [1.32, 4.409, 7.511], [2.475, 4.907, 18.166], [7.426, 10.078, 21.044], [3.848, 6.32, 15.123], [2.172, 2.343, 22.81], [5.676, 3.714, 21.334], [4.916, 9.59, 15.823], [1.71, 4.638, 16.767], [3.928, 6.298, 22.437], [2.596, 1.04, 18.97], [2.176, 3.713, 21.337], [5.156, 7.617, 15.756], [9.175, 8.964, 21.337], [7.187, 10.073, 17.598], [5.679, 5.152, 22.861], [7.484, 1.366, 18.881], [0.464, 7.495, 18.672], [7.424, 7.552, 20.853], [0.428, 6.299, 22.437], [0.423, 7.551, 20.853], [9.176, 7.594, 22.81], [4.152, 7.698, 17.415], [0.764, 0.528, 18.407], [5.678, 10.402, 22.86], [2.248, 5.168, 14.705], [8.718, 4.925, 16.556], [1.848, 9.027, 19.091], [6.446, 6.151, 18.494], [2.173, 7.592, 22.812], [7.1, 2.194, 17.081], [2.175, 8.963, 21.338], [7.428, 6.299, 22.436], [3.921, 7.551, 20.854], [7.155, 7.495, 16.352], [0.426, 1.05, 22.435], [0.426, 10.077, 21.047], [10.153, 3.959, 17.596], [5.572, 8.564, 19.252], [9.338, 0.682, 18.945], [2.212, 3.663, 19.176], [0.422, 2.301, 20.851], [0.979, 3.229, 14.473], [4.098, 4.79, 18.008], [9.127, 6.694, 15.427], [7.372, 8.207, 18.326], [9.176, 10.402, 22.86], [3.919, 2.301, 20.851], [6.955, 4.307, 17.643], [0.428, 4.828, 21.047], [2.177, 10.401, 22.861], [2.385, 6.384, 18.843], [5.673, 2.344, 22.806], [5.967, 4.43, 15.923], [4.527, 6.634, 19.019], [2.179, 5.151, 22.862], [3.926, 1.05, 22.435], [9.173, 2.344, 22.806], [3.926, 4.827, 21.047], [5.674, 7.594, 22.808], [9.176, 3.715, 21.335], [8.642, 3.441, 18.818], [7.427, 1.05, 22.433], [3.925, 10.077, 21.047], [0.59, 2.169, 17.228], [5.408, 0.882, 19.045], [5.675, 8.965, 21.336], [4.112, 2.435, 18.718], [7.422, 2.303, 20.85], [5.869, 3.469, 19.206], [6.283, 0.647, 15.885], [9.177, 5.152, 22.86], [9.176, 8.418, 19.174], [7.427, 4.83, 21.045], [8.834, 3.303, 13.984], [6.014, 5.506, 11.275], [0.96, 8.863, 14.962], [0.49, 6.29, 14.808], [4.471, 7.214, 12.061], [3.898, 9.929, 18.089], [8.127, 5.892, 13.861], [10.327, 7.878, 16.768], [2.311, 1.74, 15.582], [5.742, 2.053, 14.614], [1.543, 10.265, 16.617]]}, "structure_after_r2SCAN": {"cell_angstrom": [10.5, 10.5, 28.0], "elements": "Si O O Si Si O O O O Si O O O Si O Si O Si O O O O Si O Si Si Si Si O O Si O O O Si Si Si Si O O O O Si O O O Si O O O O O O O O Si O O O O O O O O O Si O Si O Si O Si O O O Hf O O Hf O Hf Hf Hf O O Hf Hf O Hf O O O Hf O Hf O O O O O Hf Hf O O Hf O Hf O O O O O O Hf Hf O O Hf O O O O O Hf O Hf O O O Hf O Hf O O O Hf Hf O O Hf O O O O Ho Ho O O Ho O O Ho O O", "tags": "0111101011101010110111000111001100110100100001010011111111011110001000012122112121212112222112111121222122111121111221221211222222122112121121211111111111", "positions_angstrom": [[6.169, 8.598, 8.52], [1.242, 10.245, 11.403], [9.687, 3.246, 9.569], [10.139, 0.132, 11.555], [7.931, 4.186, 13.189], [3.147, 6.063, 6.76], [1.867, 7.451, 11.293], [7.966, 6.501, 6.017], [5.441, 8.379, 9.994], [8.1, 9.055, 13.235], [6.304, 3.904, 13.128], [3.481, 0.656, 8.18], [3.827, 3.191, 14.425], [1.668, 5.991, 7.451], [6.567, 8.594, 12.543], [1.436, 3.488, 6.151], [2.264, 0.039, 13.773], [2.664, 0.134, 12.203], [7.749, 8.847, 8.711], [10.77, 5.138, 18.265], [5.039, 1.298, 10.168], [9.206, 8.076, 13.997], [9.06, 3.06, 6.497], [9.16, 4.525, 7.141], [2.323, 1.757, 8.368], [9.81, 4.194, 10.857], [5.459, 3.17, 14.439], [0.824, 6.953, 10.173], [2.502, 4.258, 5.138], [5.231, 5.897, 5.36], [8.607, 7.658, 9.518], [8.274, 4.286, 11.545], [0.892, 1.212, 8.889], [1.892, 6.64, 8.93], [5.187, 8.586, 11.593], [10.398, 2.644, 13.309], [6.396, 6.218, 6.504], [2.871, 6.884, 12.424], [6.425, 4.864, 7.441], [9.197, 1.808, 7.53], [7.678, 10.1, 14.36], [5.918, 7.503, 7.36], [6.14, 3.351, 6.864], [2.119, 2.193, 6.815], [5.834, 2.175, 7.934], [2.924, 2.806, 9.445], [3.899, 4.96, 5.788], [3.975, 9.641, 11.879], [10.445, 3.09, 5.557], [4.702, 3.563, 6.115], [2.572, 7.709, 13.764], [3.127, 1.662, 11.817], [10.522, 5.583, 10.531], [0.222, 3.492, 11.978], [2.684, 5.301, 12.543], [3.986, 2.477, 10.663], [4.784, 3.843, 10.901], [9.396, 0.756, 10.233], [7.493, 2.953, 5.982], [4.363, 1.154, 16.56], [7.598, 6.773, 10.407], [10.12, 8.079, 10.104], [10.19, 1.11, 12.868], [9.209, 6.753, 8.348], [0.376, 6.528, 6.53], [5.028, 0.92, 8.599], [8.995, 9.566, 11.989], [9.854, 1.72, 9.013], [5.696, 10.062, 8.099], [9.309, 6.097, 6.9], [1.32, 4.409, 7.511], [2.796, 4.421, 17.902], [7.772, 9.565, 20.74], [4.165, 5.855, 14.791], [2.518, 1.83, 22.505], [6.023, 3.201, 21.03], [5.15, 9.177, 15.63], [2.032, 4.164, 16.502], [4.274, 5.785, 22.133], [2.932, 0.57, 18.715], [2.522, 3.2, 21.032], [5.412, 7.215, 15.454], [9.522, 8.451, 21.033], [7.537, 9.647, 17.354], [6.025, 4.64, 22.556], [7.793, 0.927, 18.57], [0.781, 7.042, 18.367], [7.771, 7.039, 20.548], [0.774, 5.786, 22.133], [0.769, 7.038, 20.548], [9.522, 7.081, 22.506], [4.412, 7.217, 17.107], [1.053, 0.141, 18.258], [6.024, 9.89, 22.556], [2.464, 4.799, 14.445], [8.912, 4.592, 16.289], [2.177, 8.545, 18.792], [6.732, 5.69, 18.222], [2.519, 7.08, 22.508], [7.39, 1.781, 16.773], [2.521, 8.45, 21.034], [7.774, 5.786, 22.132], [4.267, 7.038, 20.549], [7.376, 7.121, 16.117], [0.772, 0.537, 22.13], [0.772, 9.564, 20.742], [10.412, 3.584, 17.207], [5.862, 8.105, 18.941], [9.628, 0.232, 18.754], [2.543, 3.17, 18.897], [0.768, 1.788, 20.546], [1.067, 2.897, 14.376], [4.416, 4.295, 17.742], [9.338, 6.334, 15.161], [7.675, 7.799, 18.05], [9.522, 9.889, 22.556], [4.266, 1.788, 20.547], [7.229, 3.883, 17.351], [0.774, 4.315, 20.743], [2.523, 9.889, 22.557], [2.687, 5.895, 18.567], [6.02, 1.831, 22.502], [6.166, 3.942, 15.676], [4.831, 6.175, 18.709], [2.525, 4.638, 22.558], [4.273, 0.537, 22.131], [9.519, 1.831, 22.502], [4.272, 4.314, 20.743], [6.02, 7.081, 22.504], [9.522, 3.202, 21.03], [8.962, 2.992, 18.467], [7.773, 0.538, 22.129], [4.272, 9.564, 20.743], [0.842, 1.755, 17.048], [5.706, 0.388, 18.644], [6.022, 8.452, 21.032], [4.427, 1.971, 18.426], [7.768, 1.79, 20.546], [6.214, 2.947, 18.919], [6.42, 0.323, 15.693], [9.523, 4.64, 22.556], [9.516, 7.952, 18.883], [7.773, 4.317, 20.74], [8.916, 3.114, 13.857], [6.099, 5.416, 11.295], [1.043, 8.73, 14.777], [0.578, 5.692, 14.541], [4.52, 7.088, 11.981], [4.147, 9.454, 17.799], [8.02, 5.679, 13.726], [10.616, 7.486, 16.453], [2.46, 1.44, 15.453], [5.886, 1.634, 14.312], [1.79, 9.912, 16.43]]}, "notes_on_the_results": {"known_limit": "Where our DFT code holds a lanthanide's 4f shell in the core, it uses pslibrary's PAW files with an added f projector. That projector was set by agreement with VASP, so a repeat in VASP isn't wholly independent. "}, "run_times": ["melt and quench of 2 cells with the learned potential PET-MAD, 64 runs (154 atoms): 1,901 to 5,498 s each on 4 vCPUs (AMD EPYC, Intel Xeon).", "r²SCAN relaxation in our DFT code, 128 runs (154 atoms): 103 to 530 s each on 16 vCPUs (AMD EPYC, Intel Xeon).", "HSE06 single point in our DFT code, 4 runs (154 atoms): 610 to 1,066 s each on 16 vCPUs (AMD EPYC, Intel Xeon)."]}